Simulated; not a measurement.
{"formula": "CaNiSi2O6", "space_group": "C2/c", "property": "band gap and magnetic moments under pressure", "method": {"name": "r²SCAN+U (U = 2.4 eV on Ni), from cells of slightly less and more volume with the shape and atoms relaxed, at 0 K", "program": "dft", "known_error": "In our tests of r²SCAN on nine mostly stiff crystals without moments, the gap's dE/d ln V was on average 1.0 eV from the measured one and its dE/dP 7 meV per GPa, though a soft crystal's error per GPa can be many times that, and those tests say nothing of a magnet's slopes."}, "notes": ["The remaining notes are on the crystal's structure and ground state.", "In our tests on oxides of divalent Mn or Ni, the gap in r²SCAN with a U was mostly too narrow, by up to 1.8 eV.", "r²SCAN+U can choose the wrong magnetic order, or give one to a crystal that really has none."], "caution": "Some of these results are doubtful; see the notes after them.", "structure": {"cell": {"a": 9.762, "b": 8.891, "c": 5.24, "beta": 105.93}, "sites": [["Ca", "4e", 0, 0.2023, 0.25], ["Ni", "4e", 0, 0.5908, 0.25], ["Si", "8f", 0.2128, 0.0931, 0.7718], ["O", "8f", 0.1161, 0.413, 0.1431], ["O", "8f", 0.1395, 0.2511, 0.6799], ["O", "8f", 0.1485, 0.0186, 0.0064]], "relaxed_in": "r²SCAN+U (U = 2.4 eV on Ni)", "starting_structure": "a measured one from the Crystallography Open Database"}, "values": {"gap_slope_with_pressure_meV_per_GPa": 24.5, "gap_slope_with_log_volume_eV": -2.96, "least_direct_gap_slope_with_log_volume_eV": null, "log_moment_slope_with_log_volume": 0.0, "hydrostatic_bulk_modulus_GPa": 121}, "measured": ["Measured: bulk modulus 124 GPa (single crystal, single-crystal X-ray P-V data to 7.76 GPa)."], "ground_state": {"method": "r²SCAN+U", "program": "dft", "energy_above_hull_meV_per_atom": 0, "band_gap_eV": 4.71, "magnetic_order": "antiferromagnetic"}, "notes_on_the_results": {"notes": ["With 2% less and more volume (steps of 0.02 in ln V), and the shape and atoms relaxed, in the same magnetic order, the pressure changes by +2.57 and −2.26 GPa, which is a bulk modulus of 121 GPa. Each 1% of volume changes a by 0.33%, b by 0.41% and c by 0.36%, and the angles too.", "The r²SCAN+U gap changes by +56 meV when squeezed and by −63 meV when stretched, so dE/d ln V is −2.96 eV and dE/dP is 24.5 meV per GPa.", "The least direct gap changes by +48 meV when squeezed and by −63 meV when stretched. Those make no single slope. The squeezed side alone gives a dE/d ln V of −2.41 eV and the stretched side −3.14, and neither counts as a result.", "The integral of the spin density's size, which is 0.20 μB per atom, changes by 0.00% when squeezed and by 0.00% when stretched, so d ln m/d ln V is 0.00."]}, "run_times": {"this_property": ["r²SCAN+U relaxation in a fixed cell, 7 runs (40 atoms, 84 k-points, spin-polarised): from 43 s (4 steps) to 75 s (6 steps) on 16 vCPUs (AMD EPYC), summing to 6.8 min.", "r²SCAN+U single point with band energies, 3 runs (40 atoms, 84 k-points, bands at 57 k-points, spin-polarised): 52 to 62 s each on 16 vCPUs (AMD EPYC), summing to 2.8 min.", "Together these used 2.6 vCPU-hours."]}}